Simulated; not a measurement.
{"formula": "GeTeSe", "space_group": "P1", "property": "effective masses", "method": {"name": "r²SCAN+rVV10 without spin–orbit coupling or phonons, as the bare bands' conductivity masses, averaged over each edge's carriers at 300 K", "program": "The DFT code and BoltzTraP2 26.3.1"}, "notes": ["A carrier's mass is the harmonic mean over directions.", "The distance to the next band is the least at one k-point, among the states within 0.1 eV of the edge.", "Spin–orbit coupling on its heavy atoms can change the masses markedly.", "Coordinates of k are in the reciprocal axes of the conventional cell."], "caution": "Some of these results are doubtful; see the notes after them.", "structure": {"cell": {"a": 3.849, "b": 6.477, "c": 7.692, "alpha": 97.2, "beta": 102.47, "gamma": 90.5}, "sites": [["Ge", "1a", 0, 0, 0], ["Ge", "1a", 0.1528, 0.5751, 0.292], ["Te", "1a", 0.0392, 0.1877, 0.3216], ["Te", "1a", 0.4128, 0.1046, 0.8005], ["Se", "1a", 0.02, 0.6314, 0.9882], ["Se", "1a", 0.7349, 0.7234, 0.4626]], "relaxed_in": "r²SCAN+rVV10", "starting_structure": "a calculated one from the Alexandria database"}, "values": {"electron_mass_mₑ": 0.85, "electron_masses_by_direction_mₑ": {"at 10° from a": 0.53, "at 11° from b": 0.85, "at 10° from the normal to the ab plane": 2.1}, "electron_mass_within_layers_mₑ": 0.66, "electron_density_of_states_mass_mₑ": 1.6, "effective_density_of_conduction_states_at_300_K_per_cm3": 5.2e+19, "conduction_bottom_at": "zone-boundary point k = (0.5, 0.5, −0.5)", "distance_to_the_next_conduction_band_eV": 0.32, "hole_mass_mₑ": 0.87, "hole_masses_by_direction_mₑ": {"at 5° from a": 0.35, "at 8° from [011]": 2.4, "at 12° from [1−11]": 5.8}, "hole_mass_within_layers_mₑ": 0.65, "hole_density_of_states_mass_mₑ": 1.5, "effective_density_of_valence_states_at_300_K_per_cm3": 4.8e+19, "valence_top_at": "zone-boundary point k = (0, 0.5, −0.5)", "distance_to_the_next_valence_band_eV": 0.44}, "ground_state": {"method": "r²SCAN+rVV10", "program": "dft", "energy_above_hull_meV_per_atom": 72, "magnetic_order": "none"}, "notes_on_the_results": {"notes": ["HSE06 puts the conduction bottom near k = (0, 0.4, 0.13), so the electrons' masses may differ from these.", "The gap of these bands, 0.44 eV, is well under HSE06's with spin–orbit coupling, 0.76, so their edges may be other states than the real ones, or have other shapes.", "The remaining notes are on the crystal's structure and ground state.", "In r²SCAN+rVV10, a gap as narrow as this crystal's is often half the real one, or less."], "on_the_method": {"known_error": "These bands' gap is far from HSE06's, which our tests don't cover, and a light band's mass can then be off by a factor of two or more."}}, "run_times": {"this_property": ["r²SCAN+rVV10 single point with band energies, 5 runs (6 atoms, 128 k-points): from 11 s (bands at 162 k-points) to 14 s (bands at 320 k-points) on 16 vCPUs (AMD EPYC), summing to 64 s.", "r²SCAN+rVV10 single point with band energies (6 atoms, 128 k-points, bands at 1 k-point): 18 s on 4 vCPUs (AMD EPYC).", "BoltzTraP2, band interpolation and Boltzmann transport (6 atoms, 3 bands, 688 irreducible k-points): 9 s on 4 vCPUs (AMD EPYC).", "Together these used 19 vCPU-minutes."]}}